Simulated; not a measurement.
{"molecule": "TaCl4(hfac)", "what": "How tetrachloro(hexafluoroacetylacetonato)tantalum ionises, takes up an electron and breaks into ions, in the gas", "formula": "C5HCl4F6O2Ta", "ligands": {"hfac": "hexafluoroacetylacetonato"}, "about": "Each species is calculated as one molecule in vacuum, in its lowest form found. Molecules are chosen to fill series, and some have never been made.", "series": ["The ions of TaCl4X, in the gas", "Ions by the loss of Cl from TaCl4X, in the gas", "Ions by the loss of X from TaCl4X, in the gas"], "method": {"program": "PySCF 2.15.1, with density fitting. Our own code converges most of its orbitals, by direct minimisation, moves the atoms, and does some of its sums in a faster order.", "structures": "Relaxed in ωB97X-D3(BJ) and def2-TZVP (def2-SVP on C and H past 12 atoms), with core potentials beyond Kr, and with diffuse s and p functions for an anion. Differences of its forces gave the harmonic vibrations. Hirshfeld's charges and spins rest on spherical, spin-restricted Hartree–Fock atoms in their ground configurations, with fractional fillings.", "search": "A neutral's shapes, conformers and spins were searched with the learned potential OrbMol-v2, and then with DFT. Each ion was relaxed in its likely spins, first in def2-SVP, from the neutral's structure, from forms that the potential proposed and, with up to 8 atoms, from stretched and bent ones. It's the lowest form that any start reached, even if its bonds changed. Other isomers weren't searched for, and may lie lower.", "energies": "Differences of single points on those structures, with all electrons and scalar relativity (X2C), in x2c-TZVPPall with diffuse s, p and d functions (on H, x2c-TZVPall with a diffuse s). Each electronic state is the lowest found in ωB97X-D3(BJ), and the other methods start from it. Open shells are unrestricted, and so is a singlet where that was found to lower it. The main method is ωB97M-V, whose VV10 term is added after convergence, and B2GP-PLYP is a double hybrid. Each species has the spin that is lowest in ωB97M-V, unless all three other functionals put another lower. PBE0, and r²SCAN more so, tend to spread a hole or an extra electron too widely, which makes such ions too stable. An anion counts only if it holds its electron, in ωB97M-V and at its own structure, since the energy of one that doesn't depends on the basis.", "shared_terms": "Every method's value includes the same spin–orbit shift, from two-component X2C with Boettger's screening, in a split-valence basis, with 30% exact and 70% non-collinear Slater exchange, whose spin part is scaled where a transition metal's spin would otherwise change. In tests that scaling itself lowered a state by up to 0.14 eV (2% of an ionisation energy), and which states had it isn't recorded. The shift can also miss much of a degenerate level's lowering, which matters most in small radicals of heavy metals. Adiabatic values and thresholds are for 0 K, with the same unscaled zero-point energies. Vertical ones have none. An affinity is positive where the anion lies below the neutral.", "neutrals_whose_search_was_refined_in_PBE0-D3(BJ)_in_dft": ["TaCl4(hfac)", "TaCl4", "hfac"]}, "checks_against_measurements": ["On 24 measured vertical ionisation energies of transition metals' compounds (d⁰ and d¹⁰ halides and oxides, metallocenes and two carbonyls), ωB97M-V is off by a mean of 0.22 eV (2.3%), which passes the limit of 5% that was set beforehand, as do its trends. It had no case like this one, so this counts as unchecked.", "On 23 measured adiabatic ionisation energies of transition metals' compounds (small oxides, carbonyls, Cp compounds and three monofluorides), ωB97M-V is off by a mean of 0.22 eV (2.9%), which passes the limit of 5% that was set beforehand, as do its trends. It had no case like this one, so this counts as unchecked.", "On 36 measured adiabatic electron affinities of transition metals' compounds (mostly oxides and carbonyls, with only two halides), ωB97M-V is off by a mean of 0.20 eV (9.8%), which passes the limit of 12% that was set beforehand, as do its trends. It had no case like this one, so this counts as unchecked.", "On 14 measured vertical detachment energies (two thirds of them of metal halides' closed-shell anions), ωB97M-V is off by a mean of 0.13 eV (2.7%), but that is too few to judge. It gave no value for 1 more. Its mean signed error is -2.0%, and its largest is 0.22 eV. Its differences between related molecules are 17% off, and 5 of the 5 that are clearly not zero have the right sign. The other methods' mean errors are PBE0-D3(BJ) 11.1% on 14, r²SCAN-D4 15.0% on 14, B2GP-PLYP-D3(BJ) 5.4% on 14, CCSD(T) 1.2% on 14.", "On 16 measured thresholds of dissociative ionisation (of halomethanes, three hydrides and three carbonyls), ωB97M-V is off by a mean of 0.25 eV (2.1%), which passes the limit of 3% that was set beforehand, as do its trends. It had no case like this one, so this counts as unchecked.", "Vertical affinities and the other thresholds have no check of their own."], "check_of_the_search": "120 of these molecules, of up to 25 atoms, were drawn at random and calculated again from other starts, with twice the search. Of 63 main-group ones, 59 kept their ionisation energies and adiabatic affinity within 0.05 eV (about 0.5% of an ionisation energy), and in 1 a value changed by over 0.2 eV or only one search found the ion. Of 57 with a transition metal, 54 kept their ionisation energies and adiabatic affinity within 0.05 eV (about 0.5% of an ionisation energy), and in none a value changed by over 0.2 eV or only one search found the ion.", "check_in_a_second_code": "Psi4 1.11 repeated ωB97M-V's single points for 56 small molecules drawn at random, from its own first guess and with no search for the electronic state. Of 99 adiabatic ionisation energies and affinities, 88 agree within 0.02 eV (about 0.2% of an ionisation energy, or 1% of an affinity), and 9 differ by over 0.1 eV. In 8 of those Psi4's total energies are the higher, as they would be if it stopped in a higher state. The median difference is 0.3 meV. ", "doubts": ["Some of these results are doubtful; see the notes after them."], "ionisation": {"vertical_ionisation_energy": {"eV": {"ωB97M-V": 10.45, "PBE0-D3(BJ)": 10.26, "r²SCAN-D4": 10.04, "B2GP-PLYP-D3(BJ)": 10.53}, "agreement": "They agree on its sign, and span 0.49 eV (5% of ωB97M-V's).", "of_which_eV": {"spin–orbit": 0.0}}, "adiabatic_ionisation_energy": {"eV": {"ωB97M-V": 9.83, "PBE0-D3(BJ)": 9.78, "r²SCAN-D4": 9.74, "B2GP-PLYP-D3(BJ)": 9.94}, "agreement": "They agree on its sign, and span 0.20 eV (2% of ωB97M-V's).", "of_which_eV": {"zero-point": -0.03, "spin–orbit": 0.0}}, "the_ion's_relaxation_from_the_neutral's_structure_in_ωB97M-V_eV": -0.59, "the_orbital_that_is_emptied_in_ωB97M-V": {"percent_on": {"C 2p": 49, "O 2p": 37, "Cl 3p": 10}, "rms_radius_Å": 1.9, "without_that_electron_it_is_a": "doublet"}}, "attachment": {"vertical_electron_affinity": {"eV": {"ωB97M-V": 2.75, "PBE0-D3(BJ)": 2.89, "r²SCAN-D4": 2.88, "B2GP-PLYP-D3(BJ)": 2.79}, "agreement": "They agree on its sign, and span 0.14 eV (5% of ωB97M-V's).", "of_which_eV": {"spin–orbit": 0.01}}, "adiabatic_electron_affinity": {"eV": {"ωB97M-V": 3.37, "PBE0-D3(BJ)": 3.42, "r²SCAN-D4": 3.46, "B2GP-PLYP-D3(BJ)": 3.29}, "agreement": "They agree on its sign, and span 0.17 eV (5% of ωB97M-V's).", "of_which_eV": {"zero-point": 0.07, "spin–orbit": 0.02}}, "anion's_vertical_detachment_energy": {"eV": {"ωB97M-V": 3.97, "PBE0-D3(BJ)": 4.03, "r²SCAN-D4": 3.96, "B2GP-PLYP-D3(BJ)": 3.88}, "agreement": "They agree on its sign, and span 0.15 eV (4% of ωB97M-V's).", "of_which_eV": {"spin–orbit": 0.0}}, "the_ion's_relaxation_from_the_neutral's_structure_in_ωB97M-V_eV": -0.54, "the_extra_electron's_orbital_in_the_relaxed_anion_in_ωB97M-V": {"percent_on": {"C 2p": 60, "O 2p": 16, "Ta 5d": 10, "Cl 3p": 7}, "rms_radius_Å": 2.1, "without_that_electron_it_is_a": "singlet"}}, "breaking": {"a_threshold_is": "The least energy that an electron has to bring, for two parts at rest in their lowest forms. An ion can appear later than that, since no barrier or rate of breaking is calculated, and attachment happens only at the molecule's resonances, which aren't calculated either. A negative threshold means that the step gives out energy. To break a bond into neutrals or an ion pair, an electron usually has to excite the molecule first, which can take several eV more than the energy given. Only the breaks that are listed were calculated, and another, such as one within a ligand or the loss of H2 or HX, may need less.", "breaks": [{"parts": [{"species": "TaCl3(hfac)", "name": "trichloro(hexafluoroacetylacetonato)tantalum", "spins": {"TaCl3(hfac)": "doublet", "TaCl3(hfac)⁺": "singlet", "TaCl3(hfac)⁻": "singlet"}, "in_ωB97M-V_eV": {"adiabatic ionisation energy": 7.39, "adiabatic electron affinity": 2.87}}, {"species": "Cl", "name": "chlorine atom", "spins": {"Cl": "doublet", "Cl⁺": "triplet", "Cl⁻": "singlet"}, "in_ωB97M-V_eV": {"adiabatic ionisation energy": 12.99, "adiabatic electron affinity": 3.59}}], "thresholds": [{"bond dissociation energy at 0 K": "TaCl4(hfac) → TaCl3(hfac) + Cl", "eV": {"ωB97M-V": 3.34, "PBE0-D3(BJ)": 3.18, "r²SCAN-D4": 3.22, "B2GP-PLYP-D3(BJ)": 3.4}, "agreement": "They agree on its sign, and span 0.22 eV (7% of ωB97M-V's).", "of_which_eV": {"zero-point": -0.08, "spin–orbit": -0.08}}, {"dissociative ionisation": "e⁻ + TaCl4(hfac) → TaCl3(hfac)⁺ + Cl + 2 e⁻", "eV": {"ωB97M-V": 10.73, "PBE0-D3(BJ)": 10.67, "r²SCAN-D4": 10.75, "B2GP-PLYP-D3(BJ)": 10.74}, "agreement": "They agree on its sign, and span 0.08 eV (1% of ωB97M-V's).", "of_which_eV": {"zero-point": -0.03, "spin–orbit": -0.07}, "dissociation_energy_of_TaCl4(hfac)⁺_into_these_in_ωB97M-V_eV": 0.9}, {"dissociative ionisation": "e⁻ + TaCl4(hfac) → TaCl3(hfac) + Cl⁺ + 2 e⁻", "eV": {"ωB97M-V": 16.33, "PBE0-D3(BJ)": 16.15, "r²SCAN-D4": 16.25, "B2GP-PLYP-D3(BJ)": 16.28}, "agreement": "They agree on its sign, and span 0.18 eV (1% of ωB97M-V's).", "of_which_eV": {"zero-point": -0.08, "spin–orbit": -0.06}, "dissociation_energy_of_TaCl4(hfac)⁺_into_these_in_ωB97M-V_eV": 6.49}, {"dissociative attachment": "e⁻ + TaCl4(hfac) → TaCl3(hfac)⁻ + Cl", "eV": {"ωB97M-V": 0.47, "PBE0-D3(BJ)": 0.33, "r²SCAN-D4": 0.36, "B2GP-PLYP-D3(BJ)": 0.26}, "agreement": "They agree on its sign, and span 0.21 eV (45% of ωB97M-V's).", "of_which_eV": {"zero-point": -0.12, "spin–orbit": -0.1}, "dissociation_energy_of_TaCl4(hfac)⁻_into_these_in_ωB97M-V_eV": 3.83}, {"dissociative attachment": "e⁻ + TaCl4(hfac) → TaCl3(hfac) + Cl⁻", "eV": {"ωB97M-V": -0.25, "PBE0-D3(BJ)": -0.34, "r²SCAN-D4": -0.35, "B2GP-PLYP-D3(BJ)": -0.11}, "agreement": "They agree on its sign, and span 0.24 eV (96% of ωB97M-V's).", "of_which_eV": {"zero-point": -0.08, "spin–orbit": -0.04}, "dissociation_energy_of_TaCl4(hfac)⁻_into_these_in_ωB97M-V_eV": 3.12}, {"ion pair": "e⁻ + TaCl4(hfac) → TaCl3(hfac)⁺ + Cl⁻ + e⁻", "eV": {"ωB97M-V": 7.15, "PBE0-D3(BJ)": 7.15, "r²SCAN-D4": 7.18, "B2GP-PLYP-D3(BJ)": 7.23}, "agreement": "They agree on its sign, and span 0.08 eV (1% of ωB97M-V's).", "of_which_eV": {"zero-point": -0.03, "spin–orbit": -0.03}}]}, {"parts": [{"species": "TaCl4", "name": "tantalum tetrachloride", "spins": {"TaCl4": "doublet", "TaCl4⁺": "singlet", "TaCl4⁻": "triplet"}, "in_ωB97M-V_eV": {"adiabatic ionisation energy": 7.26, "adiabatic electron affinity": 1.92}}, {"species": "hfac", "name": "the neutral radical of the hexafluoroacetylacetonato ligand", "spins": {"hfac": "doublet", "hfac⁺": "singlet", "hfac⁻": "singlet"}, "in_ωB97M-V_eV": {"adiabatic ionisation energy, to hfac⁺ (rearranged)": 9.98, "adiabatic electron affinity": 4.0}, "notes": ["hfac⁺ has 1 new C–O contact at a bonding distance (1.57 Å).", "In the search's def2-SVP, the lowest form with the neutral's bonds is a triplet 0.9 eV higher, which may not be a minimum.", "In ωB97M-V the form found of hfac⁺ lies 0.07 eV above CF3C(O)CHCO and CF3⁺, so it's at best metastable, and a loose complex of those would be lower."]}], "thresholds": [{"bond dissociation energy at 0 K": "TaCl4(hfac) → TaCl4 + hfac", "eV": {"ωB97M-V": 4.12, "PBE0-D3(BJ)": 4.16, "r²SCAN-D4": 4.31, "B2GP-PLYP-D3(BJ)": 4.59}, "agreement": "They agree on its sign, and span 0.47 eV (11% of ωB97M-V's).", "of_which_eV": {"zero-point": -0.12, "spin–orbit": -0.02}}, {"dissociative ionisation": "e⁻ + TaCl4(hfac) → TaCl4⁺ + hfac + 2 e⁻", "eV": {"ωB97M-V": 11.38, "PBE0-D3(BJ)": 11.29, "r²SCAN-D4": 11.33, "B2GP-PLYP-D3(BJ)": 11.61}, "agreement": "They agree on its sign, and span 0.32 eV (3% of ωB97M-V's).", "of_which_eV": {"zero-point": -0.1, "spin–orbit": 0.0}, "dissociation_energy_of_TaCl4(hfac)⁺_into_these_in_ωB97M-V_eV": 1.54}, {"dissociative ionisation": "e⁻ + TaCl4(hfac) → TaCl4 + hfac⁺ (rearranged) + 2 e⁻", "eV": {"ωB97M-V": 14.1, "PBE0-D3(BJ)": 14.2, "r²SCAN-D4": 14.37, "B2GP-PLYP-D3(BJ)": 14.55}, "agreement": "They agree on its sign, and span 0.45 eV (3% of ωB97M-V's).", "of_which_eV": {"zero-point": -0.09, "spin–orbit": -0.02}, "dissociation_energy_of_TaCl4(hfac)⁺_into_these_in_ωB97M-V_eV": 4.27}, {"dissociative attachment": "e⁻ + TaCl4(hfac) → TaCl4⁻ + hfac", "eV": {"ωB97M-V": 2.2, "PBE0-D3(BJ)": 2.37, "r²SCAN-D4": 2.61, "B2GP-PLYP-D3(BJ)": 2.85}, "agreement": "They agree on its sign, and span 0.65 eV (30% of ωB97M-V's).", "of_which_eV": {"zero-point": -0.15, "spin–orbit": -0.04}, "dissociation_energy_of_TaCl4(hfac)⁻_into_these_in_ωB97M-V_eV": 5.56}, {"dissociative attachment": "e⁻ + TaCl4(hfac) → TaCl4 + hfac⁻", "eV": {"ωB97M-V": 0.12, "PBE0-D3(BJ)": 0.17, "r²SCAN-D4": 0.29, "B2GP-PLYP-D3(BJ)": 0.42}, "agreement": "They agree on its sign, and span 0.30 eV (250% of ωB97M-V's).", "of_which_eV": {"zero-point": -0.11, "spin–orbit": -0.02}, "dissociation_energy_of_TaCl4(hfac)⁻_into_these_in_ωB97M-V_eV": 3.48}, {"ion pair": "e⁻ + TaCl4(hfac) → TaCl4⁺ + hfac⁻ + e⁻", "eV": {"ωB97M-V": 7.37, "PBE0-D3(BJ)": 7.3, "r²SCAN-D4": 7.31, "B2GP-PLYP-D3(BJ)": 7.44}, "agreement": "They agree on its sign, and span 0.14 eV (2% of ωB97M-V's).", "of_which_eV": {"zero-point": -0.09, "spin–orbit": 0.0}}]}], "notes": ["In ωB97M-V the lowest dissociative ionisation here is e⁻ + TaCl4(hfac) → TaCl3(hfac)⁺ + Cl + 2 e⁻, at 10.73 eV. It's the lowest in the other methods too.", "In ωB97M-V the lowest dissociative attachment here is e⁻ + TaCl4(hfac) → TaCl3(hfac) + Cl⁻, at -0.25 eV. It's the lowest in the other methods too."]}, "structures": [{"species": "TaCl4(hfac)", "spin": "singlet", "in_ωB97X-D3(BJ)": {"parts": [{"part": "Ta", "count": 1, "Hirshfeld_charge_e": 0.62}, {"part": "Cl", "count": 2, "distances_Å": {"Ta–Cl": 2.319}, "Hirshfeld_charge_e": -0.17}, {"part": "Cl", "count": 2, "distances_Å": {"Ta–Cl": 2.268}, "Hirshfeld_charge_e": -0.1}, {"part": "hfac", "count": 1, "distances_Å": {"Ta–O": [2.105, 2.105]}, "Hirshfeld_charge_e": -0.08}], "angles_degrees": {"Cl–Ta–Cl": [95, 100, 164], "Cl–Ta–O": [84, 90, 170], "O–Ta–O": [79]}, "zero_point_energy_eV": 2.004, "atoms_Å": "Ta 0.000 0.000 0.000; Cl 0.527 -0.286 -2.240; Cl 2.096 0.602 0.622; Cl -0.938 2.045 -0.281; Cl -0.778 -0.288 2.164; F 1.882 -4.327 -0.577; C 0.791 -4.368 0.194; F 1.170 -4.403 1.476; F 0.121 -5.497 -0.081; C -0.077 -3.115 -0.057; O 0.533 -2.031 0.153; C -1.404 -3.252 -0.466; C -2.187 -2.116 -0.674; C -3.661 -2.259 -1.113; F -4.459 -1.660 -0.224; F -3.832 -1.678 -2.306; F -4.025 -3.545 -1.212; O -1.816 -0.918 -0.539; H -1.829 -4.241 -0.616"}}, {"species": "TaCl4(hfac)⁺", "spin": "doublet", "⟨S²⟩_in_ωB97M-V": 0.77, "starts_relaxed": {"by the learned potential": 22, "by DFT": 3}, "in_ωB97X-D3(BJ)": {"parts": [{"part": "Ta", "count": 1, "Hirshfeld_charge_e": 0.62, "Hirshfeld_spin": 0.0}, {"part": "Cl", "count": 2, "distances_Å": {"Ta–Cl": 2.288}, "Hirshfeld_charge_e": -0.1, "Hirshfeld_spin": 0.02}, {"part": "Cl", "count": 2, "distances_Å": {"Ta–Cl": 2.218}, "Hirshfeld_charge_e": 0.01, "Hirshfeld_spin": 0.0}, {"part": "hfac", "count": 1, "distances_Å": {"Ta–O": [2.272, 2.275]}, "Hirshfeld_charge_e": 0.55, "Hirshfeld_spin": 0.97}], "angles_degrees": {"Cl–Ta–Cl": [99, 102, 152], "Cl–Ta–O": [79, 91, 166], "O–Ta–O": [75]}, "zero_point_energy_eV": 1.972, "atoms_Å": "Ta 0.000 0.000 0.000; Cl 0.315 -0.386 -2.233; Cl 2.081 0.541 0.544; Cl -0.990 1.980 -0.131; Cl -0.748 -0.625 2.071; F 1.985 -4.375 0.261; C 0.722 -4.607 -0.035; F 0.143 -5.329 0.929; F 0.630 -5.267 -1.194; C -0.065 -3.275 -0.173; O 0.521 -2.214 0.010; C -1.478 -3.380 -0.514; C -2.326 -2.208 -0.682; C -3.812 -2.465 -1.057; F -4.447 -1.329 -1.258; F -3.838 -3.214 -2.163; F -4.379 -3.143 -0.054; O -1.940 -1.053 -0.538; H -1.915 -4.374 -0.654"}}, {"species": "TaCl4(hfac)⁻", "spin": "doublet", "⟨S²⟩_in_ωB97M-V": 0.78, "starts_relaxed": {"by the learned potential": 22, "by DFT": 3}, "in_ωB97X-D3(BJ)": {"parts": [{"part": "Ta", "count": 1, "Hirshfeld_charge_e": 0.63, "Hirshfeld_spin": 0.11}, {"part": "Cl", "count": 2, "distances_Å": {"Ta–Cl": 2.374}, "Hirshfeld_charge_e": -0.26, "Hirshfeld_spin": 0.02}, {"part": "Cl", "count": 2, "distances_Å": {"Ta–Cl": 2.347}, "Hirshfeld_charge_e": -0.24, "Hirshfeld_spin": 0.01}, {"part": "hfac", "count": 1, "distances_Å": {"Ta–O": [1.97, 1.97]}, "Hirshfeld_charge_e": -0.63, "Hirshfeld_spin": 0.84}], "angles_degrees": {"Cl–Ta–Cl": [91, 97, 177], "Cl–Ta–O": [89, 90, 173, 174], "O–Ta–O": [84]}, "zero_point_energy_eV": 1.938, "atoms_Å": "Ta 0.000 0.000 0.000; Cl 1.022 0.887 -1.950; Cl 1.887 0.543 1.286; Cl -1.158 2.010 0.359; Cl -1.052 -0.991 1.885; F 2.578 -3.578 -1.603; C 1.371 -3.944 -1.121; F 1.584 -4.432 0.120; F 0.937 -4.976 -1.881; C 0.392 -2.796 -1.119; O 0.796 -1.752 -0.419; C -0.827 -2.851 -1.787; C -1.715 -1.782 -1.761; C -3.045 -1.817 -2.473; F -4.079 -1.639 -1.623; F -3.148 -0.848 -3.409; F -3.248 -2.998 -3.103; O -1.485 -0.653 -1.118; H -1.090 -3.750 -2.341"}}], "notes_on_the_results": {"doubts": ["The singlet of TaCl4⁻ lies too close to its triplet to be sure of its spin."]}, "run_times": ["ωB97X-D3(BJ) relaxations of a neutral species, with its vibrations, and its single points in four functionals and with spin–orbit coupling, and its ions at that structure, its Hartree–Fock orbitals and its dipole in small fields, in PySCF, 2 runs (18 to 19 atoms): 3,430 to 6,017 s each on 32 vCPUs (AMD EPYC).", "search over the ions' shapes, conformers and spins, with the learned potential OrbMol-v2, 4 runs (5 to 19 atoms): 27 to 116 s each on 4 vCPUs (AMD EPYC).", "ωB97X-D3(BJ) relaxations of a cation, with its vibrations, and its single points in four functionals and with spin–orbit coupling, in PySCF, 2 runs (18 to 19 atoms): 1,871 to 6,055 s each on 32 vCPUs (AMD EPYC).", "ωB97X-D3(BJ) relaxations of an anion, with its vibrations, and its single points in four functionals and with spin–orbit coupling, in PySCF, 2 runs (18 to 19 atoms): 4,899 to 5,902 s each on 32 vCPUs (AMD EPYC, Intel Xeon).", "search over shapes, conformers and spins, with the learned potential OrbMol-v2 (18 atoms): 46 s on 4 vCPUs (AMD EPYC).", "ωB97X-D3(BJ) relaxations of a neutral species, with its vibrations, and its single points in four functionals and with spin–orbit coupling, and its ions at that structure, its Hartree–Fock orbitals and its dipole in small fields, in PySCF (1 atoms): 20 s on 4 vCPUs (AMD EPYC).", "ωB97X-D3(BJ) relaxations of a cation, with its vibrations, and its single points in four functionals and with spin–orbit coupling, in PySCF (1 atoms): 14 s on 4 vCPUs (AMD EPYC).", "ωB97X-D3(BJ) relaxations of an anion, with its vibrations, and its single points in four functionals and with spin–orbit coupling, in PySCF (1 atoms): 13 s on 4 vCPUs (AMD EPYC).", "ωB97X-D3(BJ) relaxations of a neutral species, with its vibrations, and its single points in four functionals and with spin–orbit coupling, and its ions at that structure, its Hartree–Fock orbitals and its dipole in small fields, in PySCF (5 atoms): 790 s on 8 vCPUs (AMD EPYC).", "ωB97X-D3(BJ) relaxations of a cation, with its vibrations, and its single points in four functionals and with spin–orbit coupling, in PySCF (5 atoms): 286 s on 8 vCPUs (AMD EPYC).", "ωB97X-D3(BJ) relaxations of an anion, with its vibrations, and its single points in four functionals and with spin–orbit coupling, in PySCF (5 atoms): 1,325 s on 8 vCPUs (AMD EPYC).", "ωB97X-D3(BJ) relaxations of a neutral species, with its vibrations, and its single points in four functionals and with spin–orbit coupling, and its ions at that structure, its Hartree–Fock orbitals and its dipole in small fields, in PySCF (14 atoms): 1,378 s on 16 vCPUs (AMD EPYC).", "ωB97X-D3(BJ) relaxations of a cation, with its vibrations, and its single points in four functionals and with spin–orbit coupling, in PySCF (14 atoms): 1,197 s on 16 vCPUs (AMD EPYC).", "ωB97X-D3(BJ) relaxations of an anion, with its vibrations, and its single points in four functionals and with spin–orbit coupling, in PySCF (14 atoms): 806 s on 16 vCPUs (AMD EPYC)."]}